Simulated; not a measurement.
{"formula": "CeCdCl6", "space_group": "C2/m", "property": "effective masses", "method": {"name": "r²SCAN+rVV10 without spin–orbit coupling or phonons, as the bare bands' conductivity masses, averaged over each edge's carriers at 300 K", "program": "The DFT code and BoltzTraP2 26.3.1"}, "notes": ["A carrier's mass is the harmonic mean over directions.", "The distance to the next band is the least at one k-point, among the states within 0.1 eV of the edge.", "Values are capped at 50 mₑ. A heavier mass is only rough, and the interpolation's noise can make it far too light.", "Coordinates of k are in the reciprocal axes of the conventional cell.", "The remaining notes are on the crystal's structure and ground state.", "The gap of a halide in r²SCAN+rVV10 is typically 25 to 35% too narrow, by our tests."], "caution": "Some of these results are doubtful; see the notes after them.", "structure": {"cell": {"a": 6.506, "b": 10.953, "c": 6.502, "beta": 107.71}, "sites": [["Ce", "2a", 0, 0, 0], ["Cd", "2d", 0, 0.5, 0.5], ["Cl", "4i", 0.2487, 0, 0.7532], ["Cl", "8j", 0.2478, 0.3355, 0.7465]], "relaxed_in": "r²SCAN+rVV10", "starting_structure": "a calculated one from the Alexandria database"}, "values": {"electron_mass_mₑ": "over 50", "electron_masses_by_direction_mₑ": {"at 5° from a": "over 50", "along b": "over 50", "at 5° from the normal to the ab plane": "over 50"}, "electron_mass_within_layers_mₑ": "over 50", "electron_density_of_states_mass_mₑ": 46, "effective_density_of_conduction_states_at_300_K_per_cm3": 7.9e+21, "conduction_bottom_at": "zone-boundary point k = (0.5, 0.5, −0.5)", "distance_to_the_next_conduction_band_eV": 0.1, "hole_mass_mₑ": 2.2, "hole_masses_by_direction_mₑ": {"along b": 1.6, "at 7° from [101]": 1.8, "at 7° from [10−1]": 5.7}, "hole_mass_within_layers_mₑ": 2.7, "hole_density_of_states_mass_mₑ": 4.9, "effective_density_of_valence_states_at_300_K_per_cm3": 2.7e+20, "valence_top_at": "zone-boundary point k = (0, 1, 0)", "distance_to_the_next_valence_band_eV": 0.0}, "ground_state": {"method": "r²SCAN+rVV10", "program": "dft", "energy_above_hull_meV_per_atom": 54, "magnetic_order": "none"}, "notes_on_the_results": {"notes": ["The conduction band comes within 0.02 eV of its bottom at the zone-boundary point k = (0, 1, 0) too.", "Electrons, whose edge lies at the zone-boundary point k = (0.5, 0.5, −0.5): 2300 mₑ at 5° from a, 2900 along b and 3900 at 5° from the normal to the ab plane, with a harmonic mean of 2900. Within the layers the mass runs from 2300 mₑ at 5° from a to 3900 at 5° from the normal to the ab plane, with a harmonic mean of 2900. Their band comes within 0.02 eV of that edge at the zone-boundary point k = (0, 1, 0), where the gap counts as direct. Their density-of-states mass, with all bands and valleys, is 46.2 mₑ. At the edge's own wavevector, the next band lies 0.16 eV higher. Among the states within 0.1 eV of the edge, that vertical distance falls to about 0.10 eV.", "With spin–orbit coupling the conduction bottom is at Γ, so the electrons' masses may differ from these.", "The gap of these bands, 1.59 eV, is well under HSE06's with spin–orbit coupling, 2.76, so their edges may be other states than the real ones, or have other shapes.", "The conduction band may be cerium's 4f, which r²SCAN misplaces."], "on_the_method": {"known_error": "We have no test on bands as narrow as its electrons', whose masses depend strongly on the functional, and whose real carriers often hop as small polarons."}}, "run_times": {"this_property": ["r²SCAN+rVV10 single point with band energies, 5 runs (8 atoms, 45 k-points): from 6 s (bands at 77 k-points) to 14 s (bands at 320 k-points) on 16 vCPUs, summing to 50 s.", "r²SCAN+rVV10 single point with band energies (8 atoms, 45 k-points, bands at 1 k-point): 10 s on 4 vCPUs (Intel Xeon).", "BoltzTraP2, band interpolation and Boltzmann transport (8 atoms, 12 bands, 594 irreducible k-points): 10 s on 4 vCPUs (AMD EPYC).", "Together these used 15 vCPU-minutes."]}}